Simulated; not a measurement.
{"formula": "ErCd3", "space_group": "Cmcm", "property": "surface energy and work function", "of": {"face": "(1 1 0)", "termination": "Cd, with Cd at 0.33 Å and Cd at 1.12 Å beneath it as cut"}, "method": {"name": "r²SCAN on a slab", "program": "our DFT code", "known_error": "In our r²SCAN tests, work functions were 0.2 eV too low on average and up to 0.7 (37 faces of 16 crystals), and five elements' mean surface energies within 21% of measurement; compounds' are untested."}, "notes": ["The surface stress is rough: in our test on one face of a metal, it went from 0.8 to 1.9 N/m with the mesh and the thickness.", "The cut breaks 25.9 Cd–Cd (2.97 to 3.28 Å) and 13.0 Er–Cd (3.29 to 3.57 Å) bonds per nm², for the two new faces together.", "The slab is bare and stoichiometric. A learned potential (PET-OMat) chose its cut and starting positions, from which r²SCAN relaxed it. A reconstruction may have been missed, and no other thickness was tried.", "The remaining notes are on the crystal's structure and ground state.", "Er is calculated as trivalent, with its 4f electrons held in the core, so their moment and levels are left out. Its PAW file is pslibrary's, regenerated with an added f projector that was set by agreement with VASP."], "values": {"surface_energy_J_per_m2": 0.83, "work_function_eV": 4.02, "tensile_surface_stress_averaged_over_directions_N_per_m": 0.7, "outer_atoms_move_out_from_slab_middle_A": {"Cd": -0.18}}, "structure": {"cell": {"a": 7.085, "b": 10.733, "c": 4.796}, "sites": [["Er", "4c", 0, 0.1338, 0.25], ["Cd", "4c", 0, 0.6763, 0.25], ["Cd", "8g", 0.215, 0.4053, 0.25]], "relaxed_in": "r²SCAN", "starting_structure": "a calculated one from the Materials Project", "slab": {"atoms": 24, "thickness_A": 17.7, "surface_cell": {"a": 4.8, "b": 6.43, "gamma": 90.0}}}, "ground_state": {"method": "r²SCAN", "program": "our DFT code", "energy_above_hull_meV_per_atom": 0, "magnetic_order_without_4f_moments": "none"}, "run_times": {"this_property": ["The learned potential PET-OMat, first guess at the structure, which DFT may not use (8 atoms): 8 s on 4 vCPUs (AMD EPYC).", "The learned potential PET-OMat, screening and relaxations of candidate slabs, 3 runs (at most 112 atoms): from 27 s (1 face) to 2.3 min (12 faces) on 16 vCPUs (AMD EPYC), summing to 3.7 min.", "Our DFT code, r²SCAN relaxation in a fixed cell, 4 runs (24 atoms, cell with vacuum, 4 steps): from 35 s to 43 s (both of those: 48 k-points) on 16 vCPUs (AMD EPYC), summing to 2.5 min.", "Our DFT code, r²SCAN single point, 7 runs: from 15 s (8 atoms, 1,134 k-points) to 40 s (24 atoms, 96 k-points, cell with vacuum) on 16 vCPUs (AMD EPYC), summing to 3.4 min.", "Together these used 2.6 vCPU-hours.", "These runs were for 4 cuts of its faces together."]}}